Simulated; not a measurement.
{"formula": "Rb2BiF7", "space_group": "C2/c", "property": "relaxed structure and formation energy", "method": {"name": "r²SCAN", "program": "dft", "known_error": "On oxides and halides in our tests, it missed measured formation enthalpies by 0.07 eV per atom and volumes by 1% on average. Its competing phases and elements may have used any of our builds. Put on one zero, their energies agreed within 0.13 meV per atom in nine of ten, but about one magnetic run in fifty ended in another state."}, "notes": ["A learned potential took the relaxation's first steps, and DFT finished it. No distortion of lower symmetry was looked for, except any that an order of spins or orbitals brings, so the crystal may be unstable against one.", "The values with spin–orbit coupling rest on a further run, with no atom moved. All the others leave it out. In our tests on four compounds of Pb, formation energies lay 0.12 eV per atom below measured enthalpies on average without the coupling, and 0.03 below with it.", "The hull is built from a list of measured and predicted phases of these elements, in the same method. Most of those were relaxed by a learned potential and then loosely by DFT, which in a few left the potential's cell as it was.", "Without spin–orbit coupling, which lowers free atoms of Tl, Pb, Bi and Po, the cohesive energy is too high.", "A label such as F1 counts that element's sites, in the structure's order.", "The formation energy is relative to bcc Rb, rhombohedral Bi and F₂ molecules.", "Our list of phases has no other structure of this formula, so none was compared.", "The gap of a halide in r²SCAN is typically 25 to 35% too narrow, by our tests."], "structure": {"cell": {"a": 13.562, "b": 6.919, "c": 8.72, "beta": 125.81}, "sites": [["Rb", "8f", 0.1715, 0.0079, 0.1166], ["Bi", "4e", 0, 0.4424, 0.25], ["F", "4e", 0, 0.1355, 0.25], ["F", "8f", 0.076, 0.3647, 0.1127], ["F", "8f", 0.1074, 0.3187, 0.7992], ["F", "8f", 0.1649, 0.3745, 0.4966]], "relaxed_in": "r²SCAN", "before_relaxation": {"source": "a guess, made by putting other elements into another crystal's structure, and relaxing or resizing it with learned potentials", "space_group": "C2/c", "cell": {"a": 13.869, "b": 6.995, "c": 8.885, "beta": 127.44}, "sites": [["Rb", "8f", 0.1739, 0.0194, 0.1065], ["Bi", "4e", 0, 0.4377, 0.25], ["F", "4e", 0, 0.1351, 0.25], ["F", "8f", 0.0774, 0.3647, 0.1206], ["F", "8f", 0.1073, 0.3235, 0.8063], ["F", "8f", 0.1642, 0.3717, 0.5048]]}}, "values": {"formation_energy_eV_per_atom": -2.533, "energy_above_hull_meV_per_atom": 0, "cohesive_energy_eV_per_atom": 3.53, "band_gap_eV": 2.9, "gap_is_direct": true, "least_direct_gap_eV": 2.9, "density_g_per_cm3": 5.13, "volume_Å3_per_atom": 16.59, "magnetic_order": "none", "formation_energy_with_spin_orbit_eV_per_atom": -2.48, "band_gap_with_spin_orbit_eV": 2.94, "least_direct_gap_with_spin_orbit_eV": 2.94, "dimensions_of_bonding": 3, "is_polar": false, "nearest_neighbours_Å": {"Bi–F": 2.05, "Rb–F": 2.78}, "neighbours": {"Rb": "10 F at 2.78 to 3.27 Å [1 more F at 3.75 Å]", "Bi": "7 F at 2.05 to 2.12 Å", "F1": "1 Bi at 2.12 Å and 4 Rb (2 at 2.81 and 2 at 3.27 Å)", "F2": "1 Bi at 2.06 Å and 2 Rb at 2.78 and 2.97 Å", "F3": "1 Bi at 2.08 Å and 3 Rb (1 at 2.90, 1 at 3.17 and 1 at 3.20 Å)", "F4": "1 Bi at 2.05 Å and 3 Rb (1 at 2.83, 1 at 2.86 and 1 at 3.05 Å)"}, "shortest_distances_of_other_pairs_Å": {"Rb–Rb": 3.84, "Rb–Bi": 3.92}, "lowest_mixture_of_other_formulas": [{"formula": "Rb3BiF8", "space_group": "P6_3mc", "share_of_atoms": 0.6, "formation_energy_eV_per_atom": -2.624, "structure_is_by_analogy": true}, {"formula": "RbBiF6", "space_group": "R-3", "share_of_atoms": 0.4, "formation_energy_eV_per_atom": -2.399, "structure_is_from": "the Materials Project"}], "energy_above_that_mixture_meV_per_atom": 0}, "notes_on_the_results": {"notes": ["No moments survive from a start with parallel spins.", "The band gap is direct, at Γ. The valence bands are as high at a point near k = (0, 0.67, 0), to within 0.01 eV. Here k is in the reciprocal axes of the conventional cell."]}, "run_times": {"relaxation_and_ground_state": ["The learned potential PET-MAD, first guess at the structure, which DFT may not use (20 atoms): 14 s on 4 vCPUs (Intel Xeon).", "r²SCAN single point, 2 runs (20 atoms): 8 s (24 k-points) and 20 s (30 k-points, spin-polarised) on 4 vCPUs (Intel Xeon).", "r²SCAN single point (20 atoms, 135 k-points): 17 s on 16 vCPUs (Intel Xeon).", "r²SCAN relaxation (20 atoms, 30 k-points, 8 steps): 9 s on 16 vCPUs (Intel Xeon).", "r²SCAN single point with band energies (20 atoms, 30 k-points, bands at 62 k-points): 10 s on 16 vCPUs (Intel Xeon).", "r²SCAN single point with band energies (20 atoms, 30 k-points, bands at 13 k-points): 14 s on 4 vCPUs (Intel Xeon).", "r²SCAN+SOC single point with band energies (20 atoms, 24 k-points, bands at 12 k-points): 10 s on 16 vCPUs (Intel Xeon).", "Together these used 16 vCPU-minutes."]}}